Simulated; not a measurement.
{"formula": "MgRuSbO6", "space_group": "P4_2nm", "property": "magnetic ordering temperature, exchange couplings and magnons", "method": {"name": "r²SCAN fit to collinear orders' energies, with a classical Monte Carlo", "program": "The DFT code and UppASD 6.0.2", "known_error": "On insulators in our tests, it came within a quarter of the measured ordering temperature for 8 of 17, and was mostly too high."}, "notes": ["The couplings are from the energies of collinear orders, with the relaxed crystal held. 14 runs were made, in cells of up to 36 atoms. The k-meshes have 50 to 100 points.", "The magnons are from linear spin-wave theory without anisotropy.", "The Curie–Weiss temperature is much rougher than an ordering temperature, and can have the wrong sign where couplings compete.", "A coupling's neighbours are the number of such pairs that an atom of its first site has, on average.", "With the same couplings, quantum spins S would have mean-field and Curie–Weiss temperatures (S + 1)/S times as large as these classical ones.", "The values leave out spin–orbit coupling.", "The remaining notes are on the crystal's structure and ground state.", "The magnetic orders were compared without spin–orbit coupling, which is strong on Ru, and can change which is lowest.", "r²SCAN can choose the wrong magnetic order, or give one to a crystal that really has none."], "caution": "Some of these results are doubtful; see the notes after them.", "structure": {"cell": {"a": 4.647, "c": 9.152}, "sites": [["Mg", "2a", 0, 0, 0], ["Ru", "2a", 0, 0, 0.3308], ["Sb", "2a", 0, 0, 0.6684], ["O", "4c", 0.1878, 0.1878, 0.4971], ["O", "4c", 0.1969, 0.1969, 0.1738], ["O", "4c", 0.2012, 0.2012, 0.8288]], "relaxed_in": "r²SCAN", "starting_structure": "a calculated one from the Alexandria database"}, "values": {"neel_temperature_K": 23, "mean_field_temperature_K": 50, "curie_weiss_temperature_K": -89, "model_keeps_the_order": true, "magnon_bandwidth_meV": 11, "fastest_magnon_speed_km_per_s": 4.5, "slowest_magnon_speed_km_per_s": 0.87, "mean_spins_with_what_they_induce_μB": {"Ru": 3.0}, "chief_couplings": [{"pair": "Ru–Ru", "distance_Å": 4.65, "neighbours": 4, "spins": "opposed", "J_meV": -3.86}, {"pair": "Ru–Ru", "distance_Å": 5.63, "neighbours": 4, "spins": "opposed", "J_meV": -0.62}, {"pair": "Ru–Ru", "distance_Å": 5.63, "neighbours": 4, "spins": "parallel", "J_meV": -0.57}, {"pair": "Ru–Ru", "distance_Å": 6.57, "neighbours": 2, "spins": "parallel", "J_meV": -1.38}]}, "ground_state": {"method": "r²SCAN", "program": "dft", "energy_above_hull_meV_per_atom": 40, "magnetic_order": "antiferromagnetic"}, "notes_on_the_results": {"notes": ["They are fitted to E = −Σ J e·e over pairs of unit vectors, so a positive J favours parallel spins. There are 5 couplings, out to 9.2 Å, which take in those of longer bonds. Of the couplings, 1 is too small to tell from none, and taken as none. The fit has no separate term for 3 bonds within that reach, the shortest at 6.57 Å, so their couplings are either missing or taken in by others. The fit misses the energies by 0.28 meV per spin, where those energies span 18 meV per spin. So large a misfit could hide weak couplings that matter, so the results are rough.", "All of one atom's couplings add up to: Ru +12.9 meV. In such a sum each counts as positive where it favours this order. In the model, parallel spins lie 18 meV per spin above this order, with the structure held.", "In the model this order is stable against every small turn, so no spiral, canting or other order lies lower.", "In one direction its order has next to no stiffness, since its layers or chains are hardly coupled or since couplings cancel, and a lone layer or chain of such spins never quite orders. So the Monte Carlo's figure is only an estimate: the temperature at which the order spreads across the finite sample that was simulated, or across one of its layers. Whether and where the real crystal orders would depend on its anisotropy and on quantum fluctuations, which are left out.", "The remaining notes are on the crystal's structure and ground state.", "Without a U, the gap in r²SCAN of a compound with moments on an open d shell can be several times too narrow."]}, "run_times": {"this_property": ["r²SCAN single point, 12 runs (36 atoms, spin-polarised): from 17 s (75 k-points) to 38 s (60 k-points) on 16 vCPUs (AMD EPYC), summing to 5.2 min.", "r²SCAN single point, 2 runs (18 atoms, 100 k-points, spin-polarised): 31 to 36 s each on 4 vCPUs (AMD EPYC).", "UppASD, classical Heisenberg Monte Carlo temperature scan with the model's ground state and spin waves (4 spins and 28 couplings per cell, supercells of some thousands of spins): 24 s on 16 vCPUs (Intel Xeon).", "Together these used 94 vCPU-minutes."]}}